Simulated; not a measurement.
{"formula": "MnCrO4", "space_group": "Cmcm", "property": "surface energy and band edges", "of": {"face": "(1 1 0)", "termination": "O, with Cr at 1.68 Å and 2 O at 2.21 Å beneath it as cut"}, "method": {"name": "r²SCAN+U (U = 1.7 eV on Mn and 1 eV on Cr) on a slab, with HSE06 for the band edges that are marked so", "program": "dft", "known_error": "Magnets with a gap are untested, and on ten faces of other crystals ionisation energies were on average 0.8 eV too low in r²SCAN and 0.4 eV off in HSE06, and up to 1.7 and 1.1 too low. No slab in those tests had a U."}, "notes": ["The slab was started in the crystal's magnetic order, and no other was tried at the face.", "The band edges are the crystal's own, and leave out the face's states in the gap.", "The moments are sizes, for each element's outermost atoms, however deep those lie. Each is within a sphere whose radius is about 0.4 of its atom's shortest bond, so a change in that bond at the face changes the value by that alone.", "The cut isn't flat, but goes round some atoms.", "The cut breaks 12.2 Mn–O (2.16 Å) bonds per nm², for the two new faces together.", "With a U, the d or f electrons at a face may have several states, and no other was sought.", "The slab is bare and stoichiometric. A learned potential (PET-OMat) chose its cut and starting positions, from which r²SCAN+U relaxed it, with its middle held. A reconstruction may have been missed.", "The remaining notes are on the crystal's structure and ground state.", "A real form can lie above another if it is made at high pressure or temperature. DFT can also misrank two forms, as r²SCAN puts rutile above anatase, and hcp Co above bcc.", "In our tests on oxides, the gap in r²SCAN with a U missed measured ones by 0.5 eV on average, and was about as often too wide as too narrow.", "r²SCAN+U can choose the wrong magnetic order, or give one to a crystal that really has none."], "caution": "The crystal's structure or ground state is in some doubt; see the notes after the results.", "structure": {"cell": {"a": 5.571, "b": 8.365, "c": 6.519}, "sites": [["Mn", "4a", 0, 0, 0], ["Cr", "4c", 0, 0.3584, 0.25], ["O", "8f", 0, 0.2456, 0.0475], ["O", "8g", 0.2502, 0.4713, 0.25]], "relaxed_in": "r²SCAN+U (U = 1.7 eV on Mn and 1 eV on Cr)", "starting_structure": "a measured one from the Crystallography Open Database", "slab": {"atoms": 60, "thickness_A": 23.2, "surface_cell": {"a": 5.03, "b": 6.52, "gamma": 90.0}}}, "values": {"surface_energy_J_per_m2": 0.72, "ionisation_energy_eV": 7.77, "electron_affinity_eV": 7.12, "ionisation_energy_hse06_eV": 8.38, "electron_affinity_hse06_eV": 6.97, "gap_at_face_eV": 0.23, "filled_surface_states_above_valence_top_eV": 0.42, "tensile_surface_stress_averaged_over_directions_N_per_m": 0.3, "outer_atoms_move_out_from_slab_middle_A": {"O": -0.14}, "moment_within_spheres_of_topmost_atoms_μB": {"Cr": 0.17, "Mn": 3.94}, "their_moment_within_spheres_in_the_crystal_μB": {"Cr": 0.32, "Mn": 4.06}}, "ground_state": {"method": "r²SCAN+U", "program": "dft", "energy_above_hull_meV_per_atom": 68, "magnetic_order": "ferromagnetic"}, "notes_on_the_results": {"notes": ["The remaining notes are on the crystal's structure and ground state.", "Another structure of this formula, one built by analogy with a form of MnMoO₄, in space group P2/c, lies 22 meV per atom below the crystal.", "The gap depends on the magnetic order: on the k-points of the final runs in r²SCAN+U, an order with opposed spins at +1.7 meV per Mn has a gap about 0.9 eV wider than the given order's."]}, "run_times": {"this_property": ["The learned potential PET-OMat, first guess at the structure, which DFT may not use (12 atoms): 13 s on 4 vCPUs (Intel Xeon).", "The learned potential PET-OMat, screening and relaxations of candidate slabs, 3 runs (at most 96 atoms): from 93 s (1 face) to 6.5 min (13 faces) on 16 vCPUs, summing to 9.9 min.", "r²SCAN+U relaxation in a fixed cell, 8 runs (spin-polarised, cell with vacuum): from 70 s (48 atoms, 12 k-points, 5 steps) to 3.6 min (72 atoms, 12 k-points, 5 steps) on 16 vCPUs (Intel Xeon), summing to 17 min.", "r²SCAN+U single point, 12 runs (spin-polarised, cell with vacuum): from 26 s (36 atoms, 12 k-points) to 2.1 min (48 atoms, 18 k-points) on 16 vCPUs (Intel Xeon), summing to 16 min.", "r²SCAN+U single point, 3 runs (12 atoms, spin-polarised): from 59 s (240 k-points) to 79 s (252 k-points) on 4 vCPUs (Intel Xeon), summing to 3.6 min.", "r²SCAN+U single point with band energies, 4 runs (spin-polarised, cell with vacuum): from 2.6 min (60 atoms, 30 k-points, bands at 22 k-points) to 4.5 min (72 atoms, 18 k-points, bands at 22 k-points) on 16 vCPUs (Intel Xeon), summing to 15 min.", "r²SCAN+U single point with band energies, 2 runs (12 atoms, bands at 1 k-point, spin-polarised): 23 s (48 k-points) and 39 s (180 k-points) on 4 vCPUs (Intel Xeon).", "HSE06 single point, 5 runs (spin-polarised): from 36 s (12 atoms, 48 k-points) to 8.1 min (48 atoms, 8 k-points, cell with vacuum) on 16 vCPUs (Intel Xeon), summing to 26 min.", "Together these used 23 vCPU-hours.", "These runs were for 4 cuts of its faces together."]}}